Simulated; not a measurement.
{"formula": "KH4C2PO6", "space_group": "P2_1", "property": "infrared spectrum", "method": {"name": "r²SCAN, from the harmonic vibrations at Γ and the Born charges", "program": "dft", "known_error": "In our tests of r²SCAN on 200 measured infrared and Raman lines of 41 crystals, half of the frequencies were within 1.6% and nine in ten within 7%, soft ones worst, but no intensity was compared with a measurement."}, "notes": ["By symmetry, the optical modes are 41A + 40B, seen in both Raman and infrared spectra.", "Only a few kinds of bond are examined in naming a mode's motion, so it may also stretch others.", "The lines are at their harmonic, transverse frequencies. Stability away from Γ wasn't calculated. Intensities are areas, averaged over directions and for a mole of the formula as it's written. A relative one has the largest as 100. Brackets give the direction of the field that is absorbed. Only the main shares of the kinetic energy are given.", "The remaining notes are on the crystal's structure and ground state.", "The gap in r²SCAN is typically 20 to 30% too narrow, by our tests."], "caution": "Some of these results are doubtful; see the notes after them.", "values": {"infrared_active_lines": 81, "strongest_line_cm-1": 2454, "its_intensity_km_per_mol": 4427, "total_intensity_km_per_mol": 13988, "highest_polar_longitudinal_frequency_cm-1": 3113, "lines": [{"frequency_cm-1": 62, "symmetry": "A (∥ b)", "relative_intensity": 0, "raman_active": true, "kinetic_energy": "O 47%, K 25%, P 21%"}, {"frequency_cm-1": 71, "symmetry": "B (⊥ b)", "relative_intensity": 0, "raman_active": true, "kinetic_energy": "O 43%, K 31%, P 17%", "motion": "shifts C₂H₄PO₆ groups"}, {"frequency_cm-1": 77, "symmetry": "A (∥ b)", "relative_intensity": 0, "raman_active": true, "kinetic_energy": "O 68%"}, {"frequency_cm-1": 89, "symmetry": "A (∥ b)", "relative_intensity": 0, "raman_active": true, "kinetic_energy": "O 62%, K 20%", "motion": "turns C₂H₄PO₆ groups"}, {"frequency_cm-1": 91, "symmetry": "B (⊥ b)", "relative_intensity": 0, "raman_active": true, "kinetic_energy": "O 69%, C 19%", "motion": "turns C₂H₄PO₆ groups"}, {"frequency_cm-1": 96, "symmetry": "A (∥ b)", "relative_intensity": 0, "raman_active": true, "kinetic_energy": "K 64%, O 27%"}, {"frequency_cm-1": 102, "symmetry": "B (⊥ b)", "relative_intensity": 0, "raman_active": true, "kinetic_energy": "K 45%, O 44%"}, {"frequency_cm-1": 111, "symmetry": "A (∥ b)", "relative_intensity": 0, "raman_active": true, "kinetic_energy": "O 75%", "motion": "turns C₂H₄PO₆ groups"}, {"frequency_cm-1": 116, "symmetry": "B (⊥ b)", "relative_intensity": 0, "raman_active": true, "kinetic_energy": "O 60%, K 31%"}, {"frequency_cm-1": 118, "symmetry": "A (∥ b)", "relative_intensity": 0, "raman_active": true, "kinetic_energy": "O 89%", "motion": "bends C₂H₄PO₆ groups"}, {"frequency_cm-1": 126, "symmetry": "B (⊥ b)", "relative_intensity": 0, "raman_active": true, "kinetic_energy": "K 52%, O 38%"}, {"frequency_cm-1": 132, "symmetry": "B (⊥ b)", "relative_intensity": 0, "raman_active": true, "kinetic_energy": "O 65%", "motion": "turns C₂H₄PO₆ groups"}, {"frequency_cm-1": 132, "symmetry": "A (∥ b)", "relative_intensity": 0, "raman_active": true, "kinetic_energy": "K 55%, O 34%"}, {"frequency_cm-1": 138, "symmetry": "B (⊥ b)", "relative_intensity": 0, "raman_active": true, "kinetic_energy": "O 66%, K 27%"}, {"frequency_cm-1": 151, "symmetry": "A (∥ b)", "relative_intensity": 0, "raman_active": true, "kinetic_energy": "K 60%, O 25%"}, {"frequency_cm-1": 153, "symmetry": "A (∥ b)", "relative_intensity": 0, "raman_active": true, "kinetic_energy": "O 71%"}, {"frequency_cm-1": 172, "symmetry": "B (⊥ b)", "relative_intensity": 0, "raman_active": true, "kinetic_energy": "O 70%, K 25%", "motion": "bends C₂H₄PO₆ groups"}, {"frequency_cm-1": 175, "symmetry": "A (∥ b)", "relative_intensity": 0, "raman_active": true, "kinetic_energy": "O 74%, K 21%"}, {"frequency_cm-1": 179, "symmetry": "B (⊥ b)", "relative_intensity": 0, "raman_active": true, "kinetic_energy": "O 64%, C 19%", "motion": "bends C₂H₄PO₆ groups"}, {"frequency_cm-1": 191, "symmetry": "A (∥ b)", "relative_intensity": 1, "raman_active": true, "kinetic_energy": "O 52%, C 21%", "motion": "bends C₂H₄PO₆ groups"}, {"frequency_cm-1": 193, "symmetry": "B (⊥ b)", "relative_intensity": 0, "raman_active": true, "kinetic_energy": "O 70%, K 19%"}, {"frequency_cm-1": 226, "symmetry": "B (⊥ b)", "relative_intensity": 1, "raman_active": true, "kinetic_energy": "O 44%, C 30%, H 25%", "motion": "bends C₂H₄PO₆ groups"}, {"frequency_cm-1": 232, "symmetry": "A (∥ b)", "relative_intensity": 0, "raman_active": true, "kinetic_energy": "O 45%, C 28%, H 22%", "motion": "bends C₂H₄PO₆ groups"}, {"frequency_cm-1": 285, "symmetry": "B (⊥ b)", "relative_intensity": 1, "raman_active": true, "kinetic_energy": "O 71%", "motion": "bends C₂H₄PO₆ groups"}, {"frequency_cm-1": 289, "symmetry": "A (∥ b)", "relative_intensity": 0, "raman_active": true, "kinetic_energy": "O 77%", "motion": "bends C₂H₄PO₆ groups"}, {"frequency_cm-1": 368, "symmetry": "A (∥ b)", "relative_intensity": 0, "raman_active": true, "kinetic_energy": "O 86%", "motion": "bends C₂H₄PO₆ groups"}, {"frequency_cm-1": 369, "symmetry": "B (⊥ b)", "relative_intensity": 0, "raman_active": true, "kinetic_energy": "O 81%", "motion": "bends C₂H₄PO₆ groups"}, {"frequency_cm-1": 378, "symmetry": "A (∥ b)", "relative_intensity": 1, "raman_active": true, "kinetic_energy": "O 89%", "motion": "bends C₂H₄PO₆ groups"}, {"frequency_cm-1": 411, "symmetry": "B (⊥ b)", "relative_intensity": 2, "raman_active": true, "kinetic_energy": "O 88%", "motion": "bends C₂H₄PO₆ groups"}, {"frequency_cm-1": 449, "symmetry": "B (⊥ b)", "relative_intensity": 0, "raman_active": true, "kinetic_energy": "O 86%", "motion": "bends C₂H₄PO₆ groups"}, {"frequency_cm-1": 458, "symmetry": "A (∥ b)", "relative_intensity": 0, "raman_active": true, "kinetic_energy": "O 84%", "motion": "bends C₂H₄PO₆ groups"}, {"frequency_cm-1": 496, "symmetry": "B (⊥ b)", "relative_intensity": 1, "raman_active": true, "kinetic_energy": "O 68%, P 24%", "motion": "bends C₂H₄PO₆ groups"}, {"frequency_cm-1": 503, "symmetry": "A (∥ b)", "relative_intensity": 4, "raman_active": true, "kinetic_energy": "O 68%, P 21%", "motion": "bends C₂H₄PO₆ groups"}, {"frequency_cm-1": 524, "symmetry": "A (∥ b)", "relative_intensity": 0, "raman_active": true, "kinetic_energy": "O 60%, P 19%", "motion": "bends C₂H₄PO₆ groups"}, {"frequency_cm-1": 534, "symmetry": "B (⊥ b)", "relative_intensity": 0, "raman_active": true, "kinetic_energy": "O 59%, P 15%", "motion": "bends C₂H₄PO₆ groups"}, {"frequency_cm-1": 548, "symmetry": "B (⊥ b)", "relative_intensity": 5, "raman_active": true, "kinetic_energy": "O 66%, P 23%", "motion": "bends C₂H₄PO₆ groups"}, {"frequency_cm-1": 578, "symmetry": "A (∥ b)", "relative_intensity": 0, "raman_active": true, "kinetic_energy": "O 74%, P 22%", "motion": "bends C₂H₄PO₆ groups"}, {"frequency_cm-1": 590, "symmetry": "A (∥ b)", "relative_intensity": 0, "raman_active": true, "kinetic_energy": "C 43%, O 31%, H 24%", "motion": "bends C₂H₄PO₆ groups"}, {"frequency_cm-1": 591, "symmetry": "B (⊥ b)", "relative_intensity": 0, "raman_active": true, "kinetic_energy": "C 42%, O 34%, H 21%", "motion": "bends C₂H₄PO₆ groups"}, {"frequency_cm-1": 680, "symmetry": "A (∥ b)", "relative_intensity": 0, "raman_active": true, "kinetic_energy": "O 49%, C 34%", "motion": "bends C₂H₄PO₆ groups"}, {"frequency_cm-1": 689, "symmetry": "B (⊥ b)", "relative_intensity": 0, "raman_active": true, "kinetic_energy": "O 51%, C 31%", "motion": "bends C₂H₄PO₆ groups"}, {"frequency_cm-1": 851, "symmetry": "B (⊥ b)", "relative_intensity": 2, "raman_active": true, "kinetic_energy": "O 61%, C 18%, P 16%", "motion": "stretches P–O"}, {"frequency_cm-1": 857, "symmetry": "A (∥ b)", "relative_intensity": 3, "raman_active": true, "kinetic_energy": "O 57%, C 19%, P 17%", "motion": "stretches P–O"}, {"frequency_cm-1": 910, "symmetry": "A (∥ b)", "relative_intensity": 0, "raman_active": true, "kinetic_energy": "O 46%, C 39%", "motion": "stretches C–C"}, {"frequency_cm-1": 911, "symmetry": "B (⊥ b)", "relative_intensity": 1, "raman_active": true, "kinetic_energy": "O 48%, C 37%", "motion": "stretches C–C"}, {"frequency_cm-1": 947, "symmetry": "A (∥ b)", "relative_intensity": 2, "raman_active": true, "kinetic_energy": "O 64%, P 18%, H 15%", "motion": "stretches P–O"}, {"frequency_cm-1": 959, "symmetry": "B (⊥ b)", "relative_intensity": 0, "raman_active": true, "kinetic_energy": "O 56%, H 23%, P 19%", "motion": "stretches P–O"}, {"frequency_cm-1": 993, "symmetry": "A (∥ b)", "relative_intensity": 4, "raman_active": true, "kinetic_energy": "H 68%, O 17%", "motion": "bends C₂H₄PO₆ groups"}, {"frequency_cm-1": 997, "symmetry": "B (⊥ b)", "relative_intensity": 6, "raman_active": true, "kinetic_energy": "H 74%, O 17%", "motion": "bends C₂H₄PO₆ groups"}, {"frequency_cm-1": 1012, "symmetry": "B (⊥ b)", "relative_intensity": 0, "raman_active": true, "kinetic_energy": "C 55%, H 36%", "motion": "bends C₂H₄PO₆ groups"}, {"frequency_cm-1": 1016, "symmetry": "A (∥ b)", "relative_intensity": 0, "raman_active": true, "kinetic_energy": "C 52%, H 34%", "motion": "bends C₂H₄PO₆ groups"}, {"frequency_cm-1": 1043, "symmetry": "B (⊥ b)", "relative_intensity": 9, "raman_active": true, "kinetic_energy": "O 66%, P 30%", "motion": "stretches P–O symmetrically"}, {"frequency_cm-1": 1050, "symmetry": "A (∥ b)", "relative_intensity": 3, "raman_active": true, "kinetic_energy": "O 56%, P 26%, H 15%", "motion": "stretches P–O symmetrically"}, {"frequency_cm-1": 1080, "symmetry": "A (∥ b)", "relative_intensity": 0, "raman_active": true, "kinetic_energy": "O 41%, H 32%, C 24%"}, {"frequency_cm-1": 1093, "symmetry": "B (⊥ b)", "relative_intensity": 9, "raman_active": true, "kinetic_energy": "O 39%, H 32%, C 25%"}, {"frequency_cm-1": 1107, "symmetry": "B (⊥ b)", "relative_intensity": 6, "raman_active": true, "kinetic_energy": "H 54%, O 27%, C 16%", "motion": "bends C₂H₄PO₆ groups"}, {"frequency_cm-1": 1107, "symmetry": "A (∥ b)", "relative_intensity": 0, "raman_active": true, "kinetic_energy": "H 62%, O 22%", "motion": "bends C₂H₄PO₆ groups"}, {"frequency_cm-1": 1144, "symmetry": "B (⊥ b)", "relative_intensity": 8, "raman_active": true, "kinetic_energy": "O 42%, P 34%, H 23%", "motion": "stretches P–O antisymmetrically"}, {"frequency_cm-1": 1151, "symmetry": "A (∥ b)", "relative_intensity": 20, "raman_active": true, "kinetic_energy": "O 48%, P 38%", "motion": "stretches P–O antisymmetrically"}, {"frequency_cm-1": 1264, "symmetry": "A (∥ b)", "relative_intensity": 0, "raman_active": true, "kinetic_energy": "H 86%", "motion": "bends C₂H₄PO₆ groups"}, {"frequency_cm-1": 1268, "symmetry": "B (⊥ b)", "relative_intensity": 5, "raman_active": true, "kinetic_energy": "H 88%", "motion": "bends C₂H₄PO₆ groups"}, {"frequency_cm-1": 1282, "symmetry": "B (⊥ b)", "relative_intensity": 3, "raman_active": true, "kinetic_energy": "H 81%", "motion": "bends C₂H₄PO₆ groups"}, {"frequency_cm-1": 1283, "symmetry": "A (∥ b)", "relative_intensity": 1, "raman_active": true, "kinetic_energy": "H 86%", "motion": "bends C₂H₄PO₆ groups"}, {"frequency_cm-1": 1335, "symmetry": "A (∥ b)", "relative_intensity": 4, "raman_active": true, "kinetic_energy": "H 40%, O 29%, C 28%"}, {"frequency_cm-1": 1343, "symmetry": "B (⊥ b)", "relative_intensity": 2, "raman_active": true, "kinetic_energy": "H 39%, C 32%, O 28%"}, {"frequency_cm-1": 1379, "symmetry": "B (⊥ b)", "relative_intensity": 0, "raman_active": true, "kinetic_energy": "H 74%, C 24%", "motion": "bends C₂H₄PO₆ groups"}, {"frequency_cm-1": 1380, "symmetry": "A (∥ b)", "relative_intensity": 1, "raman_active": true, "kinetic_energy": "H 72%, C 24%", "motion": "bends C₂H₄PO₆ groups"}, {"frequency_cm-1": 1457, "symmetry": "A (∥ b)", "relative_intensity": 0, "raman_active": true, "kinetic_energy": "H 92%", "motion": "bends C₂H₄PO₆ groups"}, {"frequency_cm-1": 1463, "symmetry": "B (⊥ b)", "relative_intensity": 0, "raman_active": true, "kinetic_energy": "H 91%", "motion": "bends C₂H₄PO₆ groups"}, {"frequency_cm-1": 1498, "symmetry": "A (∥ b)", "relative_intensity": 0, "raman_active": true, "kinetic_energy": "H 58%, C 34%", "motion": "bends C₂H₄PO₆ groups"}, {"frequency_cm-1": 1502, "symmetry": "B (⊥ b)", "relative_intensity": 0, "raman_active": true, "kinetic_energy": "H 61%, C 32%", "motion": "bends C₂H₄PO₆ groups"}, {"frequency_cm-1": 1666, "symmetry": "B (⊥ b)", "relative_intensity": 10, "raman_active": true, "kinetic_energy": "C 64%, O 30%", "motion": "stretches C–O"}, {"frequency_cm-1": 1682, "symmetry": "A (∥ b)", "relative_intensity": 6, "raman_active": true, "kinetic_energy": "C 63%, O 30%", "motion": "stretches C–O"}, {"frequency_cm-1": 2454, "symmetry": "A (∥ b)", "relative_intensity": 100, "raman_active": true, "kinetic_energy": "H 91%", "motion": "stretches O–H"}, {"frequency_cm-1": 2459, "symmetry": "B (⊥ b)", "relative_intensity": 8, "raman_active": true, "kinetic_energy": "H 91%", "motion": "stretches O–H"}, {"frequency_cm-1": 2486, "symmetry": "B (⊥ b)", "relative_intensity": 70, "raman_active": true, "kinetic_energy": "H 91%", "motion": "stretches O–H"}, {"frequency_cm-1": 2492, "symmetry": "A (∥ b)", "relative_intensity": 2, "raman_active": true, "kinetic_energy": "H 91%", "motion": "stretches O–H"}, {"frequency_cm-1": 3038, "symmetry": "A (∥ b)", "relative_intensity": 0, "raman_active": true, "kinetic_energy": "H 94%", "motion": "stretches C–H"}, {"frequency_cm-1": 3039, "symmetry": "B (⊥ b)", "relative_intensity": 0, "raman_active": true, "kinetic_energy": "H 94%", "motion": "stretches C–H"}, {"frequency_cm-1": 3112, "symmetry": "A (∥ b)", "relative_intensity": 0, "raman_active": true, "kinetic_energy": "H 91%", "motion": "stretches C–H antisymmetrically"}, {"frequency_cm-1": 3113, "symmetry": "B (⊥ b)", "relative_intensity": 0, "raman_active": true, "kinetic_energy": "H 91%", "motion": "stretches C–H antisymmetrically"}]}, "structure": {"cell": {"a": 7.89, "b": 4.591, "c": 8.589, "beta": 100.09}, "sites": [["K", "2a", 0.2136, 0, 0.0305], ["H", "2a", 0.0492, 0.3714, 0.7137], ["H", "2a", 0.2142, 0.2611, 0.4991], ["H", "2a", 0.3813, 0.3989, 0.4077], ["H", "2a", 0.4781, 0.1029, 0.792], ["C", "2a", 0.1343, 0.5863, 0.33], ["C", "2a", 0.2691, 0.4602, 0.4583], ["P", "2a", 0.3692, 0.5536, 0.7617], ["O", "2a", 0.0579, 0.8196, 0.3699], ["O", "2a", 0.1012, 0.4705, 0.199], ["O", "2a", 0.2129, 0.4367, 0.8205], ["O", "2a", 0.318, 0.6643, 0.583], ["O", "2a", 0.4549, 0.8095, 0.8524], ["O", "2a", 0.4941, 0.8078, 0.2454]], "relaxed_in": "r²SCAN", "starting_structure": "a measured one from the Crystallography Open Database"}, "ground_state": {"method": "r²SCAN", "program": "dft", "energy_above_hull_meV_per_atom": 101, "magnetic_order": "none"}, "notes_on_the_results": {"notes": ["The Born charges, as means over directions and each element's atoms, are 1.23 for K, 0.48 for H, 1.00 for C, 3.27 for P and −1.40 for O. A line's dipole needn't follow from the mean Born charges, since their principal values run from −0.06 to 2.15 for H, from −0.13 to 2.57 for C and from −2.54 to −0.45 for O.", "A proton lies in a short hydrogen bond, which harmonic vibrations describe poorly."]}, "run_times": {"this_property": ["r²SCAN DFPT Γ-point phonons, permittivity and Born charges with their ground state (28 atoms, 32 k-points, further k-points of its own for the field's response): 52 s on 16 vCPUs (AMD EPYC)."]}}